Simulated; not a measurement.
{"formula": "Cu2CdGeTe3S", "space_group": "Cm", "property": "point defect", "of": {"defect": "N on S's site"}, "method": {"name": "HSE06 supercell at one k-point, with the atoms held where r²SCAN+rVV10 left them after a search in PBEsol, and corrected for its size", "program": "VASP 6.6.1, with our DFT code for the band gap and the permittivities, and pydefect 0.10.1 for the correction", "known_error": "Only two deep acceptors' levels were checked, which were 0.06 and 0.13 eV deeper than measured."}, "notes": ["Only the nearest neighbours are listed, so longer bonds may be left out.", "The remaining notes are on the crystal's structure and ground state.", "The ground state's two gaps alone don't show whether spin–orbit coupling has inverted the bands.", "r²SCAN+rVV10 puts Cu's and Ag's filled d levels too high, so such a compound's gap is typically 0.6 to 1.1 eV too narrow, and can close."], "caution": "Some of these results are doubtful; see the notes after them.", "structure": {"cell": {"a": 8.445, "b": 8.477, "c": 7.086, "beta": 125.56}, "sites": [["Cu", "4b", 0, 0.2242, 0], ["Cd", "2a", 0.4713, 0, 0.4572], ["Ge", "2a", 0.0076, 0, 0.4664], ["Te", "2a", 0.6253, 0, 0.1921], ["Te", "4b", 0.1309, 0.2377, 0.7524], ["S", "2a", 0.0962, 0, 0.2144]], "relaxed_in": "r²SCAN+rVV10", "starting_structure": "a calculated one from the Open Quantum Materials Database"}, "values": {"host_band_gap_eV": 0.76, "stable_charges": [0, -1], "transition_levels": [{"charges": "0/-1", "above_valence_band_eV": null, "below_conduction_band_eV": null}]}, "ground_state": {"method": "r²SCAN+rVV10", "program": "our DFT code", "energy_above_hull_meV_per_atom": 34, "magnetic_order": "none"}, "notes_on_the_results": {"notes": ["Charges from +1 to −1 were calculated, in a supercell of 48 atoms whose images lie 11.0 Å apart. There, at one mean-value k-point, away from Γ, VASP relaxed ten defect structures with PBEsol, and then, with r²SCAN+rVV10, the best at each charge that the defect held. A relaxation stops, often at its first step in the second functional, once it is predicted to gain under 4 meV more in the first or 8 meV in the second, and that gain is counted. One that runs out of steps may have up to 50 meV left. The size correction (after Kumagai and Oba) uses a static permittivity of 12.4 to 13.9 by axis, from our DFT code's perturbation theory with r²SCAN. That functional gives this crystal a direct gap of only 0.28 eV, so the permittivity is a rough one, from a coarse k-mesh that avoids the points of high symmetry.", "VASP then ran HSE06 on two of the defect's structures and on the perfect cell, with the atoms held. Those are the states that were stable in r²SCAN or might become so, and the hybrid hasn't tested any other charge. The valence-band top is the perfect cell's highest level, moved by r²SCAN's step from its k-point to the true top, and the gap of 0.8 eV is HSE06's by our DFT code. These values leave out spin–orbit coupling, which narrows the ground state's gap by 0.08 eV.", "A carrier is widely spread in the hybrid. In so small a cell its exchange with itself and the size correction then make its level too deep, so that isn't settled. In our tests such acceptors came out 0.15 to 0.35 eV deeper than measured.", "As the Fermi level rises through the gap, the defect's charge goes from 0 to −1. (0/−1) isn't settled, and came out 0.09 eV above the valence-band top and 0.67 eV below the conduction-band bottom. No positive state was found to be stable in the gap.", "Counting from the valence-band top, the study from r²SCAN+rVV10's energies, in the same gap, has (0/−1) shallow, about 0.026 eV from the valence-band top by a hydrogen-like model.", "At a charge of −1, it has 1 Ge at 1.84 Å, 2 Cu at 1.95 Å and 1 Cd at 2.23 Å, where S had 2 Cu at 2.27 Å, 1 Ge at 2.30 Å and 1 Cd at 2.58 Å. At a charge of 0, with one unpaired electron and 43% of the atoms' spin on one N, three Cu and four Te, it has 1 Ge at 1.85 Å, 2 Cu at 1.95 Å and 1 Cd at 2.24 Å, where S had 2 Cu at 2.27 Å, 1 Ge at 2.30 Å and 1 Cd at 2.58 Å.", "At a charge of 0 a carrier has a wide orbital, which in so small a cell gains up to 0.11 eV too much by exchange with itself, so it may be bound that much less."]}, "run_times": {"this_property": ["Our DFT code, r²SCAN single point, 2 runs (8 atoms): 8 s (48 k-points) and 20 s (200 k-points) on 4 vCPUs (AMD EPYC).", "Our DFT code, r²SCAN single point with band energies (8 atoms, 120 k-points, bands at 172 k-points): 15 s on 16 vCPUs (AMD EPYC).", "Our DFT code, r²SCAN single point with band energies, 2 runs (8 atoms): 13 s (120 k-points, bands at 10 k-points) and 16 s (100 k-points, bands at 4 k-points) on 4 vCPUs.", "Our DFT code, HSE06 single point with band energies, 2 runs (8 atoms, 75 k-points): 62 s (bands at 3 k-points) and 2.4 min (bands at 5 k-points) on 16 vCPUs.", "Our DFT code, HSE06 single point (8 atoms, 75 k-points): 70 s on 16 vCPUs (AMD EPYC).", "Our DFT code, r²SCAN DFPT permittivity and Born charges with their ground state (8 atoms, 45 k-points): 10 min on 4 vCPUs (Intel Xeon 6975P-C).", "Our DFT code, r²SCAN DFPT Γ-point phonons with their ground state (8 atoms, 45 k-points): 47 min on 4 vCPUs (Intel Xeon 6975P-C).", "pydefect, finite-size charge corrections, 10 runs: 2 to 3 s each on 4 vCPUs, summing to 22 s.", "Its runs, timed or not, include those on the perfect crystal, and the semilocal search for the defect's structures."]}}